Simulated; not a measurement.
{"formula": "Li2Mo2O5(SeO3)2", "space_group": "Pmn2_1", "property": "cell", "units": {"volume": "Å³ per atom", "a": "Å", "b": "Å", "c": "Å"}, "notes": ["A calculated cell leaves out zero-point and thermal expansion, unless its method names them.", "The starting structure is a measured one from the Crystallography Open Database, with 204 atoms in the primitive cell.", "The ground states with a U are in PBE+U (U = 4.38 eV on Mo).", "A method without structure_from relaxed the crystal itself. Its time sums all of its runs on this crystal, with any search of magnetic orders. A method with structure_from starts from that ground state, whose runs its time leaves out, and so does one with relaxed_again_from, which then relaxes the crystal by its own method. Runs on elements and free atoms, which many crystals share, are mostly left out too. Machines differ, so like runs' times can differ severalfold. K-points are counted before symmetry."], "calculated": {"the local density approximation": [{"method": "LDA", "program": "our DFT code", "values": {"volume": 12.22, "a": 8.132, "b": 16.302, "c": 18.811}, "vCPU_hours": 7.0, "longest_run": "Our DFT code, LDA single point with band energies (204 atoms, 4 k-points, bands at 27 k-points): 12 min on 16 vCPUs (Intel Xeon)"}], "GGAs": [{"method": "BLYP", "program": "our DFT code", "values": {"volume": 14.29, "a": 8.522, "b": 17.215, "c": 19.878}, "vCPU_hours": 7.1, "longest_run": "Our DFT code, BLYP single point with band energies (204 atoms, 4 k-points, bands at 15 k-points): 7.6 min on 16 vCPUs (Intel Xeon)"}, {"method": "PBE", "program": "VASP 6.6.1", "values": {"volume": 13.8, "a": 8.417, "b": 17.017, "c": 19.649}}, {"method": "PBE", "program": "our DFT code", "values": {"volume": 13.8, "a": 8.416, "b": 17.018, "c": 19.652}, "vCPU_hours": 5.8, "longest_run": "Our DFT code, PBE single point with band energies (204 atoms, 4 k-points, bands at 21 k-points): 7.0 min on 16 vCPUs (AMD EPYC)"}, {"method": "PBEsol", "program": "our DFT code", "values": {"volume": 13.03, "a": 8.27, "b": 16.683, "c": 19.269}, "vCPU_hours": 3.5, "longest_run": "Our DFT code, PBEsol single point with band energies (204 atoms, 4 k-points, bands at 21 k-points): 4.2 min on 16 vCPUs (AMD EPYC)"}, {"method": "PBEsol", "program": "VASP 6.6.1", "values": {"volume": 13.05, "a": 8.274, "b": 16.689, "c": 19.274}}, {"method": "revPBE", "program": "our DFT code", "values": {"volume": 14.64, "a": 8.539, "b": 17.387, "c": 20.113}, "vCPU_hours": 7.4, "longest_run": "Our DFT code, revPBE single point with band energies (204 atoms, 4 k-points, bands at 26 k-points): 8.9 min on 16 vCPUs (Intel Xeon)"}, {"method": "RPBE", "program": "our DFT code", "values": {"volume": 14.8, "a": 8.568, "b": 17.452, "c": 20.19}, "vCPU_hours": 6.9, "longest_run": "Our DFT code, RPBE single point with band energies (204 atoms, 4 k-points, bands at 26 k-points): 7.5 min on 16 vCPUs (AMD EPYC)"}], "GGAs with dispersion forces": [{"method": "optB86b-vdW", "program": "VASP 6.6.1", "values": {"volume": 13.05, "a": 8.291, "b": 16.682, "c": 19.241}}, {"method": "PBE+D3", "program": "our DFT code", "values": {"volume": 13.11, "a": 8.307, "b": 16.701, "c": 19.273}, "vCPU_hours": 5.6, "longest_run": "Our DFT code, PBE+D3 relaxation (204 atoms, 4 k-points, 9 steps): 6.9 min on 16 vCPUs (Intel Xeon)"}, {"method": "rev-vdW-DF2", "program": "VASP 6.6.1", "values": {"volume": 13.09, "a": 8.301, "b": 16.703, "c": 19.266}}, {"method": "revPBE+D3", "program": "our DFT code", "values": {"volume": 13.11, "a": 8.301, "b": 16.709, "c": 19.274}, "vCPU_hours": 7.2, "longest_run": "Our DFT code, revPBE+D3 single point with band energies (204 atoms, 4 k-points, bands at 21 k-points): 9.3 min on 16 vCPUs (Intel Xeon)"}, {"method": "vdW-DF-cx", "program": "VASP 6.6.1", "values": {"volume": 13.09, "a": 8.284, "b": 16.712, "c": 19.288}}], "meta-GGAs": [{"method": "MS2", "program": "VASP 6.6.1", "values": {"volume": 13.09, "a": 8.288, "b": 16.708, "c": 19.289}}, {"method": "r²SCAN", "program": "our DFT code", "values": {"volume": 13.06, "a": 8.288, "b": 16.69, "c": 19.266}, "vCPU_hours": 5.8, "longest_run": "Our DFT code, r²SCAN single point with band energies (204 atoms, 4 k-points, bands at 21 k-points): 5.5 min on 16 vCPUs (AMD EPYC)"}, {"method": "r²SCAN", "program": "VASP 6.6.1", "values": {"volume": 13.08, "a": 8.291, "b": 16.699, "c": 19.269}}, {"method": "r²SCAN+D3", "program": "our DFT code", "values": {"volume": 12.79, "a": 8.246, "b": 16.559, "c": 19.109}, "vCPU_hours": 7.9, "longest_run": "Our DFT code, r²SCAN+D3 single point with band energies (204 atoms, 4 k-points, bands at 15 k-points): 7.1 min on 16 vCPUs (AMD EPYC)"}, {"method": "r²SCAN+D4", "program": "our DFT code", "values": {"volume": 12.84, "a": 8.252, "b": 16.581, "c": 19.136}, "vCPU_hours": 7.2, "longest_run": "Our DFT code, r²SCAN+D4 single point with band energies (204 atoms, 4 k-points, bands at 21 k-points): 7.2 min on 16 vCPUs (AMD EPYC)"}, {"method": "r²SCAN+rVV10", "program": "our DFT code", "values": {"volume": 12.74, "a": 8.236, "b": 16.538, "c": 19.079}, "vCPU_hours": 6.1, "longest_run": "Our DFT code, r²SCAN+rVV10 single point with band energies (204 atoms, 4 k-points, bands at 21 k-points): 6.8 min on 16 vCPUs (AMD EPYC)"}], "functionals with a Hubbard U": [{"method": "PBE+U", "program": "our DFT code", "values": {"volume": 13.8, "a": 8.426, "b": 17.011, "c": 19.646}, "vCPU_hours": 6.5, "longest_run": "Our DFT code, PBE+U single point with band energies (204 atoms, 16 k-points, bands at 21 k-points): 8.2 min on 16 vCPUs (AMD EPYC)"}], "hybrid functionals": [{"method": "B3LYP", "program": "our DFT code", "values": {"volume": 13.64, "a": 8.389, "b": 16.946, "c": 19.573}, "vCPU_hours": 14, "longest_run": "Our DFT code, r²SCAN single point with band energies (204 atoms, 4 k-points, bands at 21 k-points): 8.3 min on 16 vCPUs (AMD EPYC)"}, {"method": "HSE06", "program": "our DFT code", "values": {"volume": 13.25, "a": 8.3, "b": 16.789, "c": 19.4}, "vCPU_hours": 13, "longest_run": "Our DFT code, HSE06 relaxation (204 atoms, 2 k-points, 9 steps): 6.9 min on 32 vCPUs (AMD EPYC)"}, {"method": "HSE06+D3", "program": "our DFT code", "values": {"volume": 12.59, "a": 8.201, "b": 16.469, "c": 19.017}, "vCPU_hours": 13, "longest_run": "Our DFT code, HSE06+D3 relaxation (204 atoms, 2 k-points, 9 steps): 7.7 min on 32 vCPUs (AMD EPYC)"}, {"method": "PBE0", "program": "our DFT code", "values": {"volume": 13.23, "a": 8.297, "b": 16.78, "c": 19.391}, "vCPU_hours": 15, "longest_run": "Our DFT code, PBE0 relaxation (204 atoms, 2 k-points, 9 steps): 9.2 min on 32 vCPUs (AMD EPYC)"}, {"method": "r²SCAN0", "program": "our DFT code", "values": {"volume": 12.8, "a": 8.225, "b": 16.578, "c": 19.146}, "vCPU_hours": 13, "longest_run": "Our DFT code, r²SCAN0 relaxation (204 atoms, 2 k-points, 8 steps): 7.8 min on 32 vCPUs (AMD EPYC)"}, {"method": "r²SCANh", "program": "our DFT code", "values": {"volume": 12.95, "a": 8.262, "b": 16.646, "c": 19.217}, "vCPU_hours": 14, "longest_run": "Our DFT code, r²SCANh relaxation (204 atoms, 2 k-points, 7 steps): 8.3 min on 32 vCPUs (Intel Xeon)"}]}, "without_a_value": [{"methods": ["SCAN in VASP", "HSEsol in our DFT code", "AM05 in VASP", "BEEF-vdW in VASP", "vdW-DF2 in VASP", "optB88-vdW in VASP", "vdW-DF3-opt2 in VASP", "rVV10 in VASP", "LAK in VASP"], "why": "It gave no result. It was stopped before it finished."}, {"methods": ["HSE06 in VASP"], "why": "Our set-up doesn't run it: That cell is over our size limit for HSE06, which counts the cell's volume and its electrons."}, {"methods": ["r²SCAN in ABINIT"]}, {"methods": ["revTPSS in VASP"], "why": "Our set-up doesn't run it."}, {"methods": ["r²SCAN-L in VASP"], "why": "Our set-up doesn't run it."}, {"methods": ["OFR2 in VASP"], "why": "Our set-up doesn't run it."}]}